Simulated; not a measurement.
{"material": "amorphous LaTaO₄ on GaN", "family": "amorphous insulators on GaN and silicon carbide", "design": {"channel": "GaN", "host": "Ta", "guest": "La", "share": 0.5, "nitrogen": 0}, "what": "one periodic stack of amorphous LaTaO₄ and GaN(0001), with two interfaces", "formula": "Ga120La17Ta17H18N120O77", "method": "Quenched from the melt with the learned potential PET-MAD, and partly relaxed in r²SCAN with the channel's inner planes held. The barriers use this stack's line-up, HSE06 edges for the channel, and dielectric-dependent PBE0 edges for the vibrating glass. The channel is two mirrored halves, whose backs are capped with hydrogen and face each other across a gap.", "check_against_measurements": {"summary": "Barriers for holes were compared with 18 photoemission values from three groups, mostly of simple oxides on GaN. A change of insulator within one group's values was 0.63 eV off, against 1.03 eV for predicting no change, but among the metal oxides alone it was hardly better than predicting no change. Barriers for electrons failed the same check (1.6 eV off, no better than no change), and oxynitrides, the interface's own dipole and the other properties are unchecked.", "properties": {"barrier for holes": {"bar": "missed, with an error in a change of 0.63 eV, where 0.5 was allowed and predicting no change gives 1.03", "least_change_taken_as_resolved": "0.65 eV"}}, "failed": {"barrier for electrons": "an error in a change of 1.63 eV, against a bar of 0.50 and 1.60 for predicting no change"}}, "known_limit": "Against 12 measured cases on GaN and SiC, ten of this method's conduction edges were within about 0.8 eV, as often high as low. MgO's was about 3 eV too low, and that of an oxide of Al and Ti 1.5 eV too high. So a change in the barrier for electrons between insulators was no better than predicting none.", "caveats": ["By our own rule, a cell is partly crystallised if its cations' strongest Bragg peak is over half a perfect crystal's. Glassy ones have 0.15 to 0.4 of it, and some lie between.", "The hybrid's gaps of these glasses can miss those of real films by about 2 eV either way. Silica's is 9.9 eV against a measured 8.9 (Afanas'ev and Stesmans, 2000), and MgO's barriers on GaN are 2.3 eV for holes and 0.1 for electrons, against a measured 1.2 and 2.8 (Supardan and colleagues, 2019)."], "against_photoemission": "This very pair wasn't compared. In the check's La₂O₃ on GaN, the barrier for holes is 0.97 eV below one group's measured value. In the check's Ta₂O₅ on GaN, the insulator's conduction edge over the channel's valence edge is 0.78 eV above one group's measured value, and the barrier for holes is 0.44 eV above one group's measured value. This design may miss by another amount.", "quench_ps": 13.8, "partly_crystallised": false, "strongest_bragg_peak_of_the_cations": 0.378, "barriers_ev": {"electrons": 1.791, "holes": 0.852}, "r2scan_gap_at_one_k_point_ev": 2.351, "largest_force_left_ev_angstrom": 0.454, "structure_from_learned_potential": {"lattice_angstrom": [[9.567, 5.524, 0.0], [-9.567, 5.524, 0.0], [0.0, 0.0, 46.712]], "sites_fractional": [["Ga", 0.0017, 0.4944, 0.6018], ["Ga", 0.1667, 0.8281, 0.6008], ["Ga", 0.0057, 0.0034, 0.6006], ["Ga", 0.1714, 0.3322, 0.6033], ["Ga", 0.3406, 0.6666, 0.6014], ["Ga", 0.3418, 0.1685, 0.6053], ["Ga", 0.5032, 0.501, 0.6011], ["Ga", 0.6725, 0.8343, 0.5889], ["Ga", 0.4995, 0.0018, 0.6016], ["Ga", 0.6746, 0.3401, 0.5982], ["Ga", 0.843, 0.6714, 0.5963], ["Ga", 0.8276, 0.1635, 0.6011], ["N", 0.1718, 0.6623, 0.5873], ["N", 0.3332, 0.9994, 0.5883], ["N", 0.1757, 0.1687, 0.5884], ["N", 0.3373, 0.4991, 0.5879], ["N", 0.5042, 0.8361, 0.5866], ["N", 0.504, 0.3361, 0.5876], ["N", 0.6683, 0.6642, 0.5854], ["N", 0.8384, 0.0033, 0.5857], ["N", 0.6651, 0.168, 0.5867], ["N", 0.8422, 0.5035, 0.5854], ["N", 0.0064, 0.8392, 0.5855], ["N", 0.0008, 0.3258, 0.5879], ["Ga", 0.1666, 0.6657, 0.5455], ["Ga", 0.3327, 0.0008, 0.5461], ["Ga", 0.1693, 0.168, 0.5463], ["Ga", 0.333, 0.4992, 0.5456], ["Ga", 0.4968, 0.8336, 0.5439], ["Ga", 0.4992, 0.3325, 0.5455], ["Ga", 0.666, 0.6629, 0.5431], ["Ga", 0.8377, 0.0042, 0.5435], ["Ga", 0.6664, 0.1664, 0.5449], ["Ga", 0.8352, 0.4996, 0.5441], ["Ga", 0.0021, 0.8353, 0.5444], ["Ga", 0.001, 0.3327, 0.5459], ["N", 0.0, 0.5, 0.5313], ["N", 0.1667, 0.8333, 0.5313], ["N", 0.0, 0.0, 0.5313], ["N", 0.1667, 0.3333, 0.5313], ["N", 0.3333, 0.6667, 0.5313], ["N", 0.3333, 0.1667, 0.5313], ["N", 0.5, 0.5, 0.5313], ["N", 0.6667, 0.8333, 0.5313], ["N", 0.5, 0.0, 0.5313], ["N", 0.6667, 0.3333, 0.5313], ["N", 0.8333, 0.6667, 0.5313], ["N", 0.8333, 0.1667, 0.5313], ["Ga", 0.0, 0.5, 0.4894], ["Ga", 0.1667, 0.8333, 0.4894], ["Ga", 0.0, 0.0, 0.4894], ["Ga", 0.1667, 0.3333, 0.4894], ["Ga", 0.3333, 0.6667, 0.4894], ["Ga", 0.3333, 0.1667, 0.4894], ["Ga", 0.5, 0.5, 0.4894], ["Ga", 0.6667, 0.8333, 0.4894], ["Ga", 0.5, 0.0, 0.4894], ["Ga", 0.6667, 0.3333, 0.4894], ["Ga", 0.8333, 0.6667, 0.4894], ["Ga", 0.8333, 0.1667, 0.4894], ["N", 0.1667, 0.6667, 0.4757], ["N", 0.3333, 1.0, 0.4757], ["N", 0.1667, 0.1667, 0.4757], ["N", 0.3333, 0.5, 0.4757], ["N", 0.5, 0.8333, 0.4757], ["N", 0.5, 0.3333, 0.4757], ["N", 0.6667, 0.6667, 0.4757], ["N", 0.8333, 1.0, 0.4757], ["N", 0.6667, 0.1667, 0.4757], ["N", 0.8333, 0.5, 0.4757], ["N", 0.0, 0.8333, 0.4757], ["N", 1.0, 0.3333, 0.4757], ["Ga", 0.1667, 0.6667, 0.4338], ["Ga", 0.3333, 1.0, 0.4338], ["Ga", 0.1667, 0.1667, 0.4338], ["Ga", 0.3333, 0.5, 0.4338], ["Ga", 0.5, 0.8333, 0.4338], ["Ga", 0.5, 0.3333, 0.4338], ["Ga", 0.6667, 0.6667, 0.4338], ["Ga", 0.8333, 1.0, 0.4338], ["Ga", 0.6667, 0.1667, 0.4338], ["Ga", 0.8333, 0.5, 0.4338], ["Ga", 0.0, 0.8333, 0.4338], ["Ga", 1.0, 0.3333, 0.4338], ["N", 0.0, 0.5, 0.4201], ["N", 0.1667, 0.8333, 0.4201], ["N", 0.0, 0.0, 0.4201], ["N", 0.1667, 0.3333, 0.4201], ["N", 0.3333, 0.6667, 0.4201], ["N", 0.3333, 0.1667, 0.4201], ["N", 0.5, 0.5, 0.4201], ["N", 0.6667, 0.8333, 0.4201], ["N", 0.5, 0.0, 0.4201], ["N", 0.6667, 0.3333, 0.4201], ["N", 0.8333, 0.6667, 0.4201], ["N", 0.8333, 0.1667, 0.4201], ["Ga", 0.0, 0.5, 0.3782], ["Ga", 0.1667, 0.8333, 0.3782], ["Ga", 0.0, 0.0, 0.3782], ["Ga", 0.1667, 0.3333, 0.3782], ["Ga", 0.3333, 0.6667, 0.3782], ["Ga", 0.3333, 0.1667, 0.3782], ["Ga", 0.5, 0.5, 0.3782], ["Ga", 0.6667, 0.8333, 0.3782], ["Ga", 0.5, 0.0, 0.3782], ["Ga", 0.6667, 0.3333, 0.3782], ["Ga", 0.8333, 0.6667, 0.3782], ["Ga", 0.8333, 0.1667, 0.3782], ["N", 0.1667, 0.6667, 0.3645], ["N", 0.3333, 1.0, 0.3645], ["N", 0.1667, 0.1667, 0.3645], ["N", 0.3333, 0.5, 0.3645], ["N", 0.5, 0.8333, 0.3645], ["N", 0.5, 0.3333, 0.3645], ["N", 0.6667, 0.6667, 0.3645], ["N", 0.8333, 1.0, 0.3645], ["N", 0.6667, 0.1667, 0.3645], ["N", 0.8333, 0.5, 0.3645], ["N", 0.0, 0.8333, 0.3645], ["N", 1.0, 0.3333, 0.3645], ["H", 0.3333, 1.0, 0.3427], ["H", 0.1667, 0.1667, 0.3427], ["H", 0.3333, 0.5, 0.3427], ["H", 0.5, 0.8333, 0.3427], ["H", 0.6667, 0.6667, 0.3427], ["H", 0.6667, 0.1667, 0.3427], ["H", 0.8333, 0.5, 0.3427], ["H", 0.0, 0.8333, 0.3427], ["H", 1.0, 0.3333, 0.3427], ["Ga", 0.9976, 0.5009, 0.0014], ["Ga", 0.1675, 0.8314, 0.0022], ["Ga", 0.0021, 0.9987, 1.0], ["Ga", 0.1612, 0.3336, 0.0021], ["Ga", 0.3308, 0.66, 0.999], ["Ga", 0.3334, 0.1658, 0.9994], ["Ga", 0.4946, 0.4961, 0.0005], ["Ga", 0.6693, 0.8431, 0.9963], ["Ga", 0.496, 0.996, 0.0012], ["Ga", 0.6623, 0.3279, 0.0003], ["Ga", 0.8308, 0.6656, 0.0021], ["Ga", 0.8318, 0.1694, 0.0031], ["N", 0.1672, 0.6646, 0.0139], ["N", 0.3319, 0.0002, 0.0147], ["N", 0.167, 0.1674, 0.0131], ["N", 0.3304, 0.4975, 0.0149], ["N", 0.4985, 0.8291, 0.0124], ["N", 0.4978, 0.3314, 0.0139], ["N", 0.6629, 0.6703, 0.0115], ["N", 0.8366, 0.0016, 0.0131], ["N", 0.6611, 0.1623, 0.015], ["N", 0.828, 0.4959, 0.014], ["N", 0.9991, 0.8316, 0.0145], ["N", 0.9986, 0.3366, 0.0159], ["Ga", 0.1674, 0.6662, 0.0557], ["Ga", 0.3337, 0.0006, 0.056], ["Ga", 0.1672, 0.1668, 0.0554], ["Ga", 0.3331, 0.5001, 0.056], ["Ga", 0.5001, 0.8324, 0.0548], ["Ga", 0.4995, 0.3328, 0.0555], ["Ga", 0.6655, 0.6678, 0.0547], ["Ga", 0.8335, 0.9994, 0.0553], ["Ga", 0.6656, 0.1662, 0.0562], ["Ga", 0.8325, 0.4988, 0.0558], ["Ga", 0.0003, 0.8335, 0.0561], ["Ga", 0.0003, 0.3342, 0.0567], ["N", 0.0, 0.5, 0.0693], ["N", 0.1667, 0.8333, 0.0693], ["N", 0.0, 0.0, 0.0693], ["N", 0.1667, 0.3333, 0.0693], ["N", 0.3333, 0.6667, 0.0693], ["N", 0.3333, 0.1667, 0.0693], ["N", 0.5, 0.5, 0.0693], ["N", 0.6667, 0.8333, 0.0693], ["N", 0.5, 0.0, 0.0693], ["N", 0.6667, 0.3333, 0.0693], ["N", 0.8333, 0.6667, 0.0693], ["N", 0.8333, 0.1667, 0.0693], ["Ga", 0.0, 0.5, 0.1112], ["Ga", 0.1667, 0.8333, 0.1112], ["Ga", 0.0, 0.0, 0.1112], ["Ga", 0.1667, 0.3333, 0.1112], ["Ga", 0.3333, 0.6667, 0.1112], ["Ga", 0.3333, 0.1667, 0.1112], ["Ga", 0.5, 0.5, 0.1112], ["Ga", 0.6667, 0.8333, 0.1112], ["Ga", 0.5, 0.0, 0.1112], ["Ga", 0.6667, 0.3333, 0.1112], ["Ga", 0.8333, 0.6667, 0.1112], ["Ga", 0.8333, 0.1667, 0.1112], ["N", 0.1667, 0.6667, 0.1249], ["N", 0.3333, 1.0, 0.1249], ["N", 0.1667, 0.1667, 0.1249], ["N", 0.3333, 0.5, 0.1249], ["N", 0.5, 0.8333, 0.1249], ["N", 0.5, 0.3333, 0.1249], ["N", 0.6667, 0.6667, 0.1249], ["N", 0.8333, 1.0, 0.1249], ["N", 0.6667, 0.1667, 0.1249], ["N", 0.8333, 0.5, 0.1249], ["N", 0.0, 0.8333, 0.1249], ["N", 1.0, 0.3333, 0.1249], ["Ga", 0.1667, 0.6667, 0.1668], ["Ga", 0.3333, 1.0, 0.1668], ["Ga", 0.1667, 0.1667, 0.1668], ["Ga", 0.3333, 0.5, 0.1668], ["Ga", 0.5, 0.8333, 0.1668], ["Ga", 0.5, 0.3333, 0.1668], ["Ga", 0.6667, 0.6667, 0.1668], ["Ga", 0.8333, 1.0, 0.1668], ["Ga", 0.6667, 0.1667, 0.1668], ["Ga", 0.8333, 0.5, 0.1668], ["Ga", 0.0, 0.8333, 0.1668], ["Ga", 1.0, 0.3333, 0.1668], ["N", 0.0, 0.5, 0.1805], ["N", 0.1667, 0.8333, 0.1805], ["N", 0.0, 0.0, 0.1805], ["N", 0.1667, 0.3333, 0.1805], ["N", 0.3333, 0.6667, 0.1805], ["N", 0.3333, 0.1667, 0.1805], ["N", 0.5, 0.5, 0.1805], ["N", 0.6667, 0.8333, 0.1805], ["N", 0.5, 0.0, 0.1805], ["N", 0.6667, 0.3333, 0.1805], ["N", 0.8333, 0.6667, 0.1805], ["N", 0.8333, 0.1667, 0.1805], ["Ga", 0.0, 0.5, 0.2224], ["Ga", 0.1667, 0.8333, 0.2224], ["Ga", 0.0, 0.0, 0.2224], ["Ga", 0.1667, 0.3333, 0.2224], ["Ga", 0.3333, 0.6667, 0.2224], ["Ga", 0.3333, 0.1667, 0.2224], ["Ga", 0.5, 0.5, 0.2224], ["Ga", 0.6667, 0.8333, 0.2224], ["Ga", 0.5, 0.0, 0.2224], ["Ga", 0.6667, 0.3333, 0.2224], ["Ga", 0.8333, 0.6667, 0.2224], ["Ga", 0.8333, 0.1667, 0.2224], ["N", 0.1667, 0.6667, 0.2361], ["N", 0.3333, 1.0, 0.2361], ["N", 0.1667, 0.1667, 0.2361], ["N", 0.3333, 0.5, 0.2361], ["N", 0.5, 0.8333, 0.2361], ["N", 0.5, 0.3333, 0.2361], ["N", 0.6667, 0.6667, 0.2361], ["N", 0.8333, 1.0, 0.2361], ["N", 0.6667, 0.1667, 0.2361], ["N", 0.8333, 0.5, 0.2361], ["N", 0.0, 0.8333, 0.2361], ["N", 1.0, 0.3333, 0.2361], ["H", 0.3333, 1.0, 0.2579], ["H", 0.1667, 0.1667, 0.2579], ["H", 0.3333, 0.5, 0.2579], ["H", 0.5, 0.8333, 0.2579], ["H", 0.6667, 0.6667, 0.2579], ["H", 0.6667, 0.1667, 0.2579], ["H", 0.8333, 0.5, 0.2579], ["H", 0.0, 0.8333, 0.2579], ["H", 1.0, 0.3333, 0.2579], ["O", 0.4197, 0.5901, 0.9108], ["O", 0.2823, 0.2916, 0.9148], ["O", 0.8438, 0.2307, 0.9665], ["O", 0.8935, 0.4854, 0.7312], ["Ta", 0.5306, 0.1466, 0.9372], ["O", 0.3493, 0.0043, 0.9154], ["La", 0.1184, 0.7103, 0.7742], ["Ta", 0.77, 0.4404, 0.8757], ["O", 0.3766, 0.6799, 0.6404], ["O", 0.9983, 0.4655, 0.6402], ["O", 0.5182, 0.9402, 0.7], ["La", 0.1747, 0.6174, 0.6648], ["O", 0.7867, 0.9556, 0.6874], ["O", 0.8305, 0.6783, 0.6354], ["O", 0.8748, 0.4176, 0.914], ["Ta", 0.818, 0.9747, 0.838], ["La", 0.4837, 0.4113, 0.8171], ["O", 0.4416, 0.4538, 0.9627], ["O", 0.3197, 0.7644, 0.7421], ["Ta", 0.294, 0.6194, 0.8405], ["O", 0.3406, 0.9762, 0.7813], ["Ta", 0.7789, 0.7705, 0.7775], ["O", 0.6465, 0.7456, 0.7494], ["O", 0.1832, 0.8344, 0.9626], ["O", 0.8083, 0.8539, 0.9108], ["O", 0.1112, 0.4198, 0.7003], ["La", 0.5775, 0.0494, 0.8654], ["O", 0.3123, 0.2786, 0.8599], ["O", 0.8004, 0.6412, 0.6889], ["O", 0.5957, 0.3764, 0.6871], ["La", 0.9698, 0.1853, 0.6677], ["O", 0.8432, 0.6598, 0.963], ["O", 0.4537, 0.6037, 0.8453], ["O", 0.6362, 0.9388, 0.8321], ["Ta", 0.288, 0.032, 0.8165], ["O", 0.6615, 0.6318, 0.8014], ["O", 0.8362, 0.8261, 0.8525], ["O", 0.9407, 0.2138, 0.7516], ["O", 0.1191, 0.855, 0.8178], ["La", 0.3757, 0.5746, 0.7494], ["O", 0.7796, 0.12, 0.6395], ["O", 0.9336, 0.5781, 0.8605], ["O", 0.3246, 0.6281, 0.9599], ["O", 0.9928, 0.1439, 0.8329], ["O", 0.1151, 0.4831, 0.7594], ["La", 0.0739, 0.2581, 0.8766], ["La", 0.3446, 0.7667, 0.9211], ["O", 0.126, 0.784, 0.6383], ["La", 0.6118, 0.1809, 0.6699], ["O", 0.5737, 0.8677, 0.9006], ["La", 0.7455, 0.0104, 0.733], ["Ta", 0.9753, 0.3739, 0.7292], ["O", 0.9947, 0.5176, 0.9607], ["O", 0.8876, 0.694, 0.7657], ["O", 0.1447, 0.4367, 0.8422], ["O", 0.8125, 0.0559, 0.8748], ["Ta", 0.3306, 0.178, 0.8888], ["O", 0.2417, 0.161, 0.8073], ["La", 0.6031, 0.8646, 0.6581], ["La", 0.6859, 0.509, 0.7312], ["O", 0.7628, 0.5659, 0.908], ["Ta", 0.6977, 0.5229, 0.6579], ["O", 0.8433, 0.942, 0.7966], ["La", 0.6229, 0.6655, 0.8835], ["La", 0.1049, 0.2805, 0.7911], ["O", 0.3267, 0.1292, 0.9592], ["Ta", 0.3505, 0.9129, 0.7191], ["Ta", 0.9715, 0.3403, 0.9387], ["O", 0.5769, 0.3445, 0.7694], ["O", 0.4492, 0.1095, 0.731], ["O", 0.1398, 0.4422, 0.9141], ["O", 0.2728, 0.6902, 0.8062], ["O", 0.639, 0.4759, 0.8579], ["O", 0.9856, 0.0029, 0.6394], ["O", 0.2884, 0.7327, 0.8698], ["O", 0.0566, 0.7593, 0.9165], ["O", 0.698, 0.911, 0.9585], ["Ta", 0.1113, 0.0422, 0.7335], ["O", 0.3361, 0.4527, 0.7898], ["O", 0.2024, 0.2057, 0.7527], ["Ta", 0.7516, 0.976, 0.9204], ["O", 0.3856, 0.1931, 0.6439], ["O", 0.1715, 0.9106, 0.7383], ["O", 0.8211, 0.228, 0.703], ["O", 0.7084, 0.3768, 0.6379], ["O", 0.5199, 0.2556, 0.9008], ["Ta", 0.9096, 0.6, 0.9339], ["O", 0.1387, 0.0299, 0.9006], ["O", 0.3142, 0.0334, 0.8583], ["O", 0.2266, 0.8384, 0.6896], ["O", 0.6299, 0.3007, 0.9612], ["O", 0.4967, 0.168, 0.8144], ["O", 0.4867, 0.9933, 0.9617], ["O", 0.7427, 0.2757, 0.8601], ["O", 0.1296, 0.0965, 0.6949], ["O", 0.9312, 0.1688, 0.9205], ["O", 0.4531, 0.4865, 0.7155], ["La", 0.0422, 0.8169, 0.866], ["O", 0.6578, 0.1184, 0.9166], ["Ta", 0.3111, 0.4519, 0.9373], ["Ta", 0.1709, 0.9706, 0.9402], ["Ta", 0.5188, 0.1533, 0.7717], ["O", 0.0387, 0.9882, 0.9611], ["O", 0.657, 0.1146, 0.7679], ["O", 0.9258, 0.9461, 0.743], ["O", 0.1879, 0.3336, 0.6428], ["La", 0.0112, 0.8521, 0.6679], ["La", 0.3463, 0.329, 0.6763], ["O", 0.5378, 0.5223, 0.6425], ["O", 0.5022, 0.9887, 0.6407], ["O", 0.134, 0.3485, 0.9628]]}, "structure_after_r2scan": {"lattice_angstrom": [[9.567, 5.524, 0.0], [-9.567, 5.524, 0.0], [0.0, 0.0, 46.712]], "sites_fractional": [["Ga", 0.9996, 0.4948, 0.6011], ["Ga", 0.166, 0.8282, 0.601], ["Ga", 0.006, 0.0037, 0.6018], ["Ga", 0.1704, 0.3348, 0.6042], ["Ga", 0.3417, 0.6697, 0.601], ["Ga", 0.34, 0.1706, 0.6063], ["Ga", 0.5016, 0.5024, 0.6009], ["Ga", 0.6732, 0.8364, 0.5901], ["Ga", 0.5003, 0.0058, 0.6016], ["Ga", 0.6732, 0.341, 0.5991], ["Ga", 0.8432, 0.6727, 0.5965], ["Ga", 0.8283, 0.1632, 0.6009], ["N", 0.1713, 0.6627, 0.587], ["N", 0.3324, 0.0014, 0.5885], ["N", 0.1749, 0.171, 0.5891], ["N", 0.3363, 0.5005, 0.5877], ["N", 0.5056, 0.84, 0.5866], ["N", 0.5028, 0.3367, 0.5879], ["N", 0.6679, 0.6658, 0.5855], ["N", 0.8402, 0.0034, 0.5856], ["N", 0.6666, 0.171, 0.5867], ["N", 0.8396, 0.5036, 0.5855], ["N", 0.0062, 0.8402, 0.5855], ["N", 0.0006, 0.3265, 0.5876], ["Ga", 0.1665, 0.6658, 0.5456], ["Ga", 0.3324, 0.001, 0.5464], ["Ga", 0.1693, 0.1684, 0.5469], ["Ga", 0.3326, 0.499, 0.5458], ["Ga", 0.4975, 0.8342, 0.5442], ["Ga", 0.4991, 0.3325, 0.5459], ["Ga", 0.666, 0.6635, 0.5435], ["Ga", 0.8379, 0.004, 0.5438], ["Ga", 0.6667, 0.1672, 0.5452], ["Ga", 0.8348, 0.4996, 0.5443], ["Ga", 0.0021, 0.8358, 0.5446], ["Ga", 0.0011, 0.3325, 0.546], ["N", 0.0, 0.5, 0.5313], ["N", 0.1667, 0.8333, 0.5313], ["N", 0.0, 0.0, 0.5313], ["N", 0.1667, 0.3333, 0.5313], ["N", 0.3333, 0.6667, 0.5313], ["N", 0.3333, 0.1667, 0.5313], ["N", 0.5, 0.5, 0.5313], ["N", 0.6667, 0.8333, 0.5313], ["N", 0.5, 0.0, 0.5313], ["N", 0.6667, 0.3333, 0.5313], ["N", 0.8333, 0.6667, 0.5313], ["N", 0.8333, 0.1667, 0.5313], ["Ga", 0.0, 0.5, 0.4894], ["Ga", 0.1667, 0.8333, 0.4894], ["Ga", 0.0, 0.0, 0.4894], ["Ga", 0.1667, 0.3333, 0.4894], ["Ga", 0.3333, 0.6667, 0.4894], ["Ga", 0.3333, 0.1667, 0.4894], ["Ga", 0.5, 0.5, 0.4894], ["Ga", 0.6667, 0.8333, 0.4894], ["Ga", 0.5, 0.0, 0.4894], ["Ga", 0.6667, 0.3333, 0.4894], ["Ga", 0.8333, 0.6667, 0.4894], ["Ga", 0.8333, 0.1667, 0.4894], ["N", 0.1667, 0.6667, 0.4757], ["N", 0.3333, 1.0, 0.4757], ["N", 0.1667, 0.1667, 0.4757], ["N", 0.3333, 0.5, 0.4757], ["N", 0.5, 0.8333, 0.4757], ["N", 0.5, 0.3333, 0.4757], ["N", 0.6667, 0.6667, 0.4757], ["N", 0.8333, 1.0, 0.4757], ["N", 0.6667, 0.1667, 0.4757], ["N", 0.8333, 0.5, 0.4757], ["N", 0.0, 0.8333, 0.4757], ["N", 1.0, 0.3333, 0.4757], ["Ga", 0.1667, 0.6667, 0.4338], ["Ga", 0.3333, 1.0, 0.4338], ["Ga", 0.1667, 0.1667, 0.4338], ["Ga", 0.3333, 0.5, 0.4338], ["Ga", 0.5, 0.8333, 0.4338], ["Ga", 0.5, 0.3333, 0.4338], ["Ga", 0.6667, 0.6667, 0.4338], ["Ga", 0.8333, 1.0, 0.4338], ["Ga", 0.6667, 0.1667, 0.4338], ["Ga", 0.8333, 0.5, 0.4338], ["Ga", 0.0, 0.8333, 0.4338], ["Ga", 1.0, 0.3333, 0.4338], ["N", 0.0, 0.5, 0.4201], ["N", 0.1667, 0.8333, 0.4201], ["N", 0.0, 0.0, 0.4201], ["N", 0.1667, 0.3333, 0.4201], ["N", 0.3333, 0.6667, 0.4201], ["N", 0.3333, 0.1667, 0.4201], ["N", 0.5, 0.5, 0.4201], ["N", 0.6667, 0.8333, 0.4201], ["N", 0.5, 0.0, 0.4201], ["N", 0.6667, 0.3333, 0.4201], ["N", 0.8333, 0.6667, 0.4201], ["N", 0.8333, 0.1667, 0.4201], ["Ga", 0.0, 0.5, 0.3782], ["Ga", 0.1667, 0.8333, 0.3782], ["Ga", 0.0, 0.0, 0.3782], ["Ga", 0.1667, 0.3333, 0.3782], ["Ga", 0.3333, 0.6667, 0.3782], ["Ga", 0.3333, 0.1667, 0.3782], ["Ga", 0.5, 0.5, 0.3782], ["Ga", 0.6667, 0.8333, 0.3782], ["Ga", 0.5, 0.0, 0.3782], ["Ga", 0.6667, 0.3333, 0.3782], ["Ga", 0.8333, 0.6667, 0.3782], ["Ga", 0.8333, 0.1667, 0.3782], ["N", 0.1667, 0.6667, 0.3645], ["N", 0.3333, 1.0, 0.3645], ["N", 0.1667, 0.1667, 0.3645], ["N", 0.3333, 0.5, 0.3645], ["N", 0.5, 0.8333, 0.3645], ["N", 0.5, 0.3333, 0.3645], ["N", 0.6667, 0.6667, 0.3645], ["N", 0.8333, 1.0, 0.3645], ["N", 0.6667, 0.1667, 0.3645], ["N", 0.8333, 0.5, 0.3645], ["N", 0.0, 0.8333, 0.3645], ["N", 1.0, 0.3333, 0.3645], ["H", 0.3333, 1.0, 0.3427], ["H", 0.1667, 0.1667, 0.3427], ["H", 0.3333, 0.5, 0.3427], ["H", 0.5, 0.8333, 0.3427], ["H", 0.6667, 0.6667, 0.3427], ["H", 0.6667, 0.1667, 0.3427], ["H", 0.8333, 0.5, 0.3427], ["H", 0.0, 0.8333, 0.3427], ["H", 1.0, 0.3333, 0.3427], ["Ga", 0.9955, 0.501, 0.0008], ["Ga", 0.166, 0.8309, 0.0013], ["Ga", 0.0004, 0.9978, 0.9995], ["Ga", 0.1585, 0.3329, 0.0014], ["Ga", 0.3299, 0.6597, 0.999], ["Ga", 0.3309, 0.1644, 0.9989], ["Ga", 0.492, 0.4948, 0.9999], ["Ga", 0.6687, 0.8429, 0.9962], ["Ga", 0.4947, 0.9956, 0.001], ["Ga", 0.6604, 0.3276, 0.0002], ["Ga", 0.8284, 0.665, 0.002], ["Ga", 0.8303, 0.1684, 0.0025], ["N", 0.1656, 0.6644, 0.0137], ["N", 0.33, 0.9995, 0.0145], ["N", 0.1654, 0.167, 0.0127], ["N", 0.3282, 0.4961, 0.0147], ["N", 0.4979, 0.8293, 0.0125], ["N", 0.4954, 0.3304, 0.0137], ["N", 0.6604, 0.669, 0.0115], ["N", 0.836, 0.0016, 0.0131], ["N", 0.6602, 0.1622, 0.0148], ["N", 0.8264, 0.4958, 0.014], ["N", 0.998, 0.8312, 0.0142], ["N", 0.9967, 0.3369, 0.0155], ["Ga", 0.1671, 0.6662, 0.0555], ["Ga", 0.3333, 0.0005, 0.0557], ["Ga", 0.167, 0.1669, 0.0551], ["Ga", 0.3327, 0.4998, 0.0557], ["Ga", 0.5, 0.8324, 0.0547], ["Ga", 0.4991, 0.3327, 0.0553], ["Ga", 0.6649, 0.6675, 0.0546], ["Ga", 0.8336, 0.9996, 0.0552], ["Ga", 0.6655, 0.1662, 0.056], ["Ga", 0.8324, 0.4988, 0.0557], ["Ga", 0.0003, 0.8336, 0.0558], ["Ga", 0.0001, 0.3343, 0.0564], ["N", 0.0, 0.5, 0.0693], ["N", 0.1667, 0.8333, 0.0693], ["N", 0.0, 0.0, 0.0693], ["N", 0.1667, 0.3333, 0.0693], ["N", 0.3333, 0.6667, 0.0693], ["N", 0.3333, 0.1667, 0.0693], ["N", 0.5, 0.5, 0.0693], ["N", 0.6667, 0.8333, 0.0693], ["N", 0.5, 0.0, 0.0693], ["N", 0.6667, 0.3333, 0.0693], ["N", 0.8333, 0.6667, 0.0693], ["N", 0.8333, 0.1667, 0.0693], ["Ga", 0.0, 0.5, 0.1112], ["Ga", 0.1667, 0.8333, 0.1112], ["Ga", 0.0, 0.0, 0.1112], ["Ga", 0.1667, 0.3333, 0.1112], ["Ga", 0.3333, 0.6667, 0.1112], ["Ga", 0.3333, 0.1667, 0.1112], ["Ga", 0.5, 0.5, 0.1112], ["Ga", 0.6667, 0.8333, 0.1112], ["Ga", 0.5, 0.0, 0.1112], ["Ga", 0.6667, 0.3333, 0.1112], ["Ga", 0.8333, 0.6667, 0.1112], ["Ga", 0.8333, 0.1667, 0.1112], ["N", 0.1667, 0.6667, 0.1249], ["N", 0.3333, 1.0, 0.1249], ["N", 0.1667, 0.1667, 0.1249], ["N", 0.3333, 0.5, 0.1249], ["N", 0.5, 0.8333, 0.1249], ["N", 0.5, 0.3333, 0.1249], ["N", 0.6667, 0.6667, 0.1249], ["N", 0.8333, 1.0, 0.1249], ["N", 0.6667, 0.1667, 0.1249], ["N", 0.8333, 0.5, 0.1249], ["N", 0.0, 0.8333, 0.1249], ["N", 1.0, 0.3333, 0.1249], ["Ga", 0.1667, 0.6667, 0.1668], ["Ga", 0.3333, 1.0, 0.1668], ["Ga", 0.1667, 0.1667, 0.1668], ["Ga", 0.3333, 0.5, 0.1668], ["Ga", 0.5, 0.8333, 0.1668], ["Ga", 0.5, 0.3333, 0.1668], ["Ga", 0.6667, 0.6667, 0.1668], ["Ga", 0.8333, 1.0, 0.1668], ["Ga", 0.6667, 0.1667, 0.1668], ["Ga", 0.8333, 0.5, 0.1668], ["Ga", 0.0, 0.8333, 0.1668], ["Ga", 1.0, 0.3333, 0.1668], ["N", 0.0, 0.5, 0.1805], ["N", 0.1667, 0.8333, 0.1805], ["N", 0.0, 0.0, 0.1805], ["N", 0.1667, 0.3333, 0.1805], ["N", 0.3333, 0.6667, 0.1805], ["N", 0.3333, 0.1667, 0.1805], ["N", 0.5, 0.5, 0.1805], ["N", 0.6667, 0.8333, 0.1805], ["N", 0.5, 0.0, 0.1805], ["N", 0.6667, 0.3333, 0.1805], ["N", 0.8333, 0.6667, 0.1805], ["N", 0.8333, 0.1667, 0.1805], ["Ga", 0.0, 0.5, 0.2224], ["Ga", 0.1667, 0.8333, 0.2224], ["Ga", 0.0, 0.0, 0.2224], ["Ga", 0.1667, 0.3333, 0.2224], ["Ga", 0.3333, 0.6667, 0.2224], ["Ga", 0.3333, 0.1667, 0.2224], ["Ga", 0.5, 0.5, 0.2224], ["Ga", 0.6667, 0.8333, 0.2224], ["Ga", 0.5, 0.0, 0.2224], ["Ga", 0.6667, 0.3333, 0.2224], ["Ga", 0.8333, 0.6667, 0.2224], ["Ga", 0.8333, 0.1667, 0.2224], ["N", 0.1667, 0.6667, 0.2361], ["N", 0.3333, 1.0, 0.2361], ["N", 0.1667, 0.1667, 0.2361], ["N", 0.3333, 0.5, 0.2361], ["N", 0.5, 0.8333, 0.2361], ["N", 0.5, 0.3333, 0.2361], ["N", 0.6667, 0.6667, 0.2361], ["N", 0.8333, 1.0, 0.2361], ["N", 0.6667, 0.1667, 0.2361], ["N", 0.8333, 0.5, 0.2361], ["N", 0.0, 0.8333, 0.2361], ["N", 1.0, 0.3333, 0.2361], ["H", 0.3333, 1.0, 0.2579], ["H", 0.1667, 0.1667, 0.2579], ["H", 0.3333, 0.5, 0.2579], ["H", 0.5, 0.8333, 0.2579], ["H", 0.6667, 0.6667, 0.2579], ["H", 0.6667, 0.1667, 0.2579], ["H", 0.8333, 0.5, 0.2579], ["H", 0.0, 0.8333, 0.2579], ["H", 1.0, 0.3333, 0.2579], ["O", 0.4064, 0.5841, 0.91], ["O", 0.2718, 0.2895, 0.9139], ["O", 0.84, 0.2233, 0.9657], ["O", 0.8937, 0.5125, 0.7333], ["Ta", 0.521, 0.1453, 0.9377], ["O", 0.3434, 0.0003, 0.9147], ["La", 0.0954, 0.6978, 0.7722], ["Ta", 0.7426, 0.4313, 0.8763], ["O", 0.3788, 0.6851, 0.6396], ["O", 0.9857, 0.4571, 0.639], ["O", 0.5132, 0.9608, 0.7011], ["La", 0.1695, 0.5933, 0.6637], ["O", 0.7758, 0.9711, 0.6902], ["O", 0.8299, 0.6778, 0.6353], ["O", 0.862, 0.4146, 0.9136], ["Ta", 0.7893, 0.9906, 0.8371], ["La", 0.4695, 0.4195, 0.8177], ["O", 0.4367, 0.4515, 0.9623], ["O", 0.3084, 0.7641, 0.7424], ["Ta", 0.3028, 0.6436, 0.8393], ["O", 0.2603, 0.9696, 0.7745], ["Ta", 0.7648, 0.7901, 0.778], ["O", 0.6748, 0.7818, 0.7439], ["O", 0.1782, 0.8302, 0.9616], ["O", 0.8089, 0.8627, 0.9083], ["O", 0.0857, 0.4095, 0.7001], ["La", 0.5421, 0.033, 0.869], ["O", 0.2965, 0.2786, 0.8585], ["O", 0.791, 0.6562, 0.688], ["O", 0.584, 0.3924, 0.6886], ["La", 0.9565, 0.1823, 0.6698], ["O", 0.836, 0.6596, 0.963], ["O", 0.4519, 0.6109, 0.8442], ["O", 0.6065, 0.9477, 0.8309], ["Ta", 0.2444, 0.01, 0.8151], ["O", 0.604, 0.6357, 0.7916], ["O", 0.8122, 0.8351, 0.8469], ["O", 0.8962, 0.2278, 0.7548], ["O", 0.1154, 0.8175, 0.8216], ["La", 0.3623, 0.5817, 0.7584], ["O", 0.7785, 0.1056, 0.6381], ["O", 0.9047, 0.5729, 0.861], ["O", 0.3208, 0.6264, 0.9601], ["O", 0.9494, 0.1738, 0.8313], ["O", 0.1063, 0.4859, 0.7576], ["La", 0.0736, 0.2797, 0.8737], ["La", 0.3266, 0.7564, 0.9214], ["O", 0.1184, 0.7767, 0.6377], ["La", 0.5799, 0.1835, 0.6727], ["O", 0.5624, 0.8624, 0.9045], ["La", 0.7192, 0.0245, 0.7347], ["Ta", 0.9543, 0.3838, 0.7295], ["O", 0.984, 0.5146, 0.9603], ["O", 0.8803, 0.7166, 0.7712], ["O", 0.145, 0.4787, 0.8488], ["O", 0.7803, 0.0448, 0.8752], ["Ta", 0.3187, 0.1757, 0.887], ["O", 0.1281, 0.078, 0.8146], ["La", 0.5945, 0.8762, 0.6602], ["La", 0.6752, 0.5458, 0.7309], ["O", 0.7447, 0.5619, 0.9091], ["Ta", 0.6901, 0.5286, 0.6578], ["O", 0.8095, 0.9644, 0.7943], ["La", 0.6119, 0.6717, 0.8845], ["La", 0.0647, 0.225, 0.7862], ["O", 0.3216, 0.1253, 0.9587], ["Ta", 0.3301, 0.9029, 0.7174], ["Ta", 0.9629, 0.3397, 0.9378], ["O", 0.5584, 0.359, 0.7622], ["O", 0.3665, 0.0991, 0.7211], ["O", 0.134, 0.4502, 0.9148], ["O", 0.2834, 0.6904, 0.802], ["O", 0.6191, 0.4795, 0.8585], ["O", 0.9916, 0.0025, 0.6407], ["O", 0.3234, 0.7741, 0.8675], ["O", 0.0424, 0.7567, 0.9156], ["O", 0.7026, 0.9113, 0.9587], ["Ta", 0.1382, 0.0456, 0.7337], ["O", 0.2893, 0.4158, 0.7936], ["O", 0.2576, 0.1977, 0.7569], ["Ta", 0.7469, 0.9793, 0.9203], ["O", 0.3774, 0.1975, 0.6452], ["O", 0.1225, 0.8662, 0.7266], ["O", 0.8012, 0.2414, 0.7033], ["O", 0.6956, 0.3767, 0.639], ["O", 0.5078, 0.2532, 0.9005], ["Ta", 0.8963, 0.5964, 0.9335], ["O", 0.1328, 0.0252, 0.8995], ["O", 0.3139, 0.0455, 0.8557], ["O", 0.2394, 0.8152, 0.6852], ["O", 0.6254, 0.3007, 0.9613], ["O", 0.4321, 0.1762, 0.8052], ["O", 0.4811, 0.992, 0.9617], ["O", 0.7049, 0.2683, 0.8586], ["O", 0.1296, 0.1151, 0.6974], ["O", 0.9262, 0.175, 0.9175], ["O", 0.4358, 0.5062, 0.7186], ["La", 0.0028, 0.811, 0.8655], ["O", 0.65, 0.1195, 0.9174], ["Ta", 0.3031, 0.4467, 0.9372], ["Ta", 0.1644, 0.966, 0.9391], ["Ta", 0.444, 0.167, 0.7633], ["O", 0.0357, 0.9866, 0.9606], ["O", 0.5558, 0.0924, 0.7569], ["O", 0.9692, 0.0063, 0.7493], ["O", 0.1845, 0.346, 0.6438], ["La", 0.0178, 0.85, 0.6692], ["La", 0.3384, 0.3396, 0.6793], ["O", 0.5328, 0.5277, 0.6419], ["O", 0.5001, 0.0034, 0.6405], ["O", 0.1272, 0.3444, 0.9622]]}, "definitions": "The barrier for holes is the channel's valence edge less the insulator's, and that for electrons is the insulator's conduction edge less the channel's. By our own rule, the glass's valence edge passes over one filled level for every 20 anions, which in oxides usually puts it 0.2 to 0.7 eV under the highest, and with nitrogen can put it further. Its conduction edge passes over up to as many empty levels that are spread over fewer than ten atoms.", "run_times": ["r²SCAN and HSE06 on the channel's crystal (4 atoms): 11 s on 16 vCPUs (Intel Xeon).", "melt, quench and vibrations of the glass with PET-MAD, 6 runs (96 atoms): 707 to 2,110 s each on 4 vCPUs (AMD EPYC, Intel Xeon).", "r²SCAN relaxation of the glass in the DFT code, 6 runs (96 atoms): 249 to 568 s each on 16 vCPUs (AMD EPYC).", "levels of the glass in the DFT code, once with HSE06 and twice with dielectric-dependent PBE0, 6 runs (96 atoms): 239 to 573 s each on 16 vCPUs (AMD EPYC, Intel Xeon).", "melt and quench of the insulator on the channel with PET-MAD, 10 runs (279 atoms): 656 to 1,798 s each on 16 vCPUs (AMD EPYC, Intel Xeon).", "r²SCAN relaxation of the stack in the DFT code, 10 runs (369 atoms): 472 to 1,297 s each on 16 vCPUs (AMD EPYC, Intel Xeon)."]}